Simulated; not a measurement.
{"formula": "GdNpSe2", "space_group": "R-3m", "property": "a calculation that gave no result", "of": {"calculation": "relaxation and ground state"}, "method": {"name": "r²SCAN", "program": "dft"}, "structure": {"left_out_as_possibly_compressed": true, "relaxed_in": null, "starting_structure": "a calculated one from the Alexandria database"}, "notes_on_the_results": {"notes": ["The electrons settled in another state when the bands were calculated."]}, "run_times": {"relaxation_and_ground_state": ["The learned potential PET-OMat, first guess at the structure, which DFT may not use (4 atoms): 10 s on 4 vCPUs (AMD EPYC).", "r²SCAN single point, 5 runs (spin-polarised): from 19 s (4 atoms, 108 k-points) to 2.7 min (4 atoms, 512 k-points, light settings) on 4 vCPUs, summing to 10 min.", "r²SCAN single point, 6 runs (spin-polarised): from 31 s (8 atoms, 250 k-points, light settings) to 3.2 min (4 atoms, 2,048 k-points) on 16 vCPUs (Intel Xeon), summing to 11 min.", "r²SCAN relaxation, 2 runs (4 atoms, spin-polarised): 2.7 min (392 k-points, 4 steps) and 3.1 min (500 k-points, 7 steps) on 4 vCPUs (Intel Xeon).", "r²SCAN relaxation, 5 runs (spin-polarised): from 2.0 min (8 atoms, 200 k-points, 5 steps) to 13 min (4 atoms, 2,048 k-points, 6 steps) on 16 vCPUs, summing to 23 min.", "r²SCAN single point with band energies, 5 runs (4 atoms, 2,048 k-points, bands at 213 k-points, spin-polarised): 43 s to 6.6 min each on 16 vCPUs (Intel Xeon), summing to 14 min.", "Together these used 14 vCPU-hours."]}}